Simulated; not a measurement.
{"formula": "KTaO3", "space_group": "Pm-3m", "property": "sound speeds, the Debye temperature, and rough estimates of the thermal conductivity", "method": {"name": "Christoffel's equation for sound, starting from the crystal as relaxed in PBE", "program": "dft", "run_in": "PBE", "by_quantity": ["Debye temperature, longitudinal speed of sound, transverse speed of sound: PBE, from the elastic constants"], "in_general": "The elastic constants, from strained cells in the ground state's own method, give the speeds and the Debye temperature. Cahill's model gives the conductivity of a glass, and Slack's formula a rough one for the crystal, with no scattering calculated and the anharmonicity guessed from Poisson's ratio. In our test on 51 measured crystals, with r²SCAN's elastic constants, Slack's was typically off by a factor of 2.6, either way. The ground state's own program gives the stresses. Our own scripts fit the elastic constants to them, and apply the published formulas."}, "values": {"longitudinal_sound_speed_of_a_polycrystal_in_km/s": 7.18, "shear_sound_speed_of_a_polycrystal_in_km/s": 4.24, "Debye_mean_of_the_sound_speeds_in_km/s": 4.66, "highest_sound_speed_in_any_direction_in_km/s": 7.8, "lowest_sound_speed_in_any_direction_in_km/s": 3.8, "acoustic_impedance_of_a_polycrystal_in_MRayl": 49.0, "Debye_temperature_from_the_elastic_constants_in_K": 590, "least_lattice_thermal_conductivity_at_300_K_by_Cahill's_model_in_W/(m_K)": 1.26, "lattice_thermal_conductivity_at_300_K_by_Slack's_formula_in_W/(m_K)": 47.4}, "structure": {"cell": {"a": 4.025}, "sites": [["K", "1a", 0, 0, 0], ["Ta", "1b", 0.5, 0.5, 0.5], ["O", "3c", 0, 0.5, 0.5]], "relaxed_in": "PBE", "starting_structure": "a measured one from the Crystallography Open Database"}, "notes_on_the_results": {"notes": ["Sound, from the elastic constants by the DFT code's PBE: in a polycrystal 7.18 km/s lengthwise and 4.24 in shear, from a bulk modulus of 188 GPa, a shear modulus of 123 GPa and a density of 6.83 g/cm³. Its acoustic impedance is 49.0 MRayl.", "The three waves' speeds in km/s are 7.80, 3.80 and 3.80 along a. Over all directions they range from 3.80 to 7.80.", "Debye temperature: 590 K, from a mean speed of 4.66 km/s, which is over the single crystal's directions and weights the slowest waves most.", "Cahill's model gives 1.26 W/(m K) at 300 K for the conductivity that its lattice would have as a glass, which is roughly the least that it could have.", "Slack's formula gives 47 W/(m K) at 300 K, for 5 atoms in the primitive cell and a Grüneisen parameter of 1.42, which is only guessed from Poisson's ratio, 0.23. No scattering of phonons was calculated."]}, "run_times": {"this_calculation": ["PBE relaxation in a fixed cell for the elastic constants, 2 runs (5 atoms, 7×7×7 k-mesh, 1 step): 2 s each on 4 vCPUs (Intel Xeon)."]}}